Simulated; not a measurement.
{"formula": "C12H8N2O6S", "space_group": "Pmn2_1", "property": "Bader charges", "method": {"name": "r²SCAN+rVV10, with Bader's analysis of the density", "program": "our DFT code", "known_error": "In our tests on over 100 crystals, our DFT code's and VASP's mean charges of an element differed by 0.01 e in the median, and by about 0.3 e at most, in perchlorates, where our DFT code's match a calculation with all the electrons."}, "notes": ["Sites are numbered by element in the order of the structure's list, and are given only where an element's atoms differ by 0.05 e or more.", "A Bader charge is not an oxidation state: in a salt it's usually smaller, and in an alloy it also counts how the atoms share the space.", "Our own script averages the atoms' charges, and gives any maximum of the density on a bond between two like atoms of a non-metal or metalloid to those atoms.", "The remaining notes are on the crystal's structure and ground state.", "In a crystal of molecules, the gap in r²SCAN+rVV10 was typically 35 to 45% narrower than by G₀W₀ in our tests."], "structure": {"cell": {"a": 19.771, "b": 5.859, "c": 5.19}, "sites": [["C", "4b", 0.071, 0.21, 0], ["C", "4b", 0.0959, 0.4245, 0.0667], ["C", "4b", 0.0993, 0.0822, 0.8029], ["C", "4b", 0.1504, 0.5137, 0.9309], ["C", "4b", 0.1534, 0.177, 0.6713], ["C", "4b", 0.1793, 0.3911, 0.7307], ["H", "4b", 0.0729, 0.5209, 0.2217], ["H", "4b", 0.0796, 0.9166, 0.7502], ["H", "4b", 0.1705, 0.679, -0.0171], ["H", "4b", 0.2212, 0.4601, 0.622], ["O", "2a", 0, 0.2035, 0.4199], ["O", "2a", 0, 0.8555, 0.1385], ["O", "4b", 0.1606, 0.8571, 0.4137], ["O", "4b", 0.2264, 0.1419, 0.3269], ["N", "4b", 0.1824, 0.0493, 0.4564], ["S", "2a", 0, 0.1005, 0.1673]], "relaxed_in": "r²SCAN+rVV10", "starting_structure": "a measured one from the Crystallography Open Database"}, "values": {"mean_charges_e": {"C": 0.02, "H": 0.13, "O": -0.79, "N": 0.38, "S": 2.67}, "charges_of_unlike_sites_e": {"C1": -0.19, "C2": -0.01, "C3": 0.05, "C4": 0.01, "C5": 0.24, "C6": 0.02, "O1": -1.37, "O2": -1.37, "O3": -0.49, "O4": -0.49}, "mean_basin_volumes_Å3": {"C": 10.4, "H": 5.6, "O": 16.6, "N": 6.7, "S": 6.9}}, "ground_state": {"method": "r²SCAN+rVV10", "program": "our DFT code", "energy_above_hull_meV_per_atom": 472, "magnetic_order": "none"}, "notes_on_the_results": {"notes": ["The basins leave out 4% of the cell, where the density is under 0.001 electrons per bohr³.", "The remaining notes are on the crystal's structure and ground state.", "Its volume ends 7% smaller than in the measured structure from which it began. The calculation leaves out thermal and zero-point expansion."]}, "run_times": {"this_property": ["Our DFT code, r²SCAN+rVV10 single point with Bader charges (58 atoms, 64 k-points): 84 s on 16 vCPUs (Intel Xeon)."]}}